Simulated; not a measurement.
{"formula": "Ta4WRu3", "space_group": "I4/mmm", "property": "plasma frequency and Fermi velocity", "method": {"name": "r²SCAN", "program": "The DFT code and BoltzTraP2 26.3.1", "known_error": "In our tests on 28 metals, its plasma frequencies missed the measured ones by 13% in the median and were mostly too high, most of all in the magnets Fe and FeSn, at 1.7 and 2.6 times the measured."}, "notes": ["BoltzTraP2 interpolated the bands from 387 irreducible k-points. The sums over the Fermi surface are at 300 K, without spin–orbit coupling. The plasma frequency is Drude's, unscreened. All electrons are taken to have one mean free path λ, which isn't calculated. Correlations that make electrons heavier are left out."], "values": {"plasma_frequency_eV": 3.94, "rms_fermi_velocity_1e5_m_per_s": 3.75, "resistivity_times_mean_free_path_1e-16_ohm_m2": 13.4, "lowest_plasma_frequency_eV": 3.1, "highest_plasma_frequency_eV": 4.31, "resistivity_times_mean_free_path_along_best_axis_1e-16_ohm_m2": 11.3, "resistivity_times_mean_free_path_along_worst_axis_1e-16_ohm_m2": 21.0}, "structure": {"cell": {"a": 4.492, "c": 12.652}, "sites": [["Ta", "8g", 0, 0.5, 0.1242], ["W", "2a", 0, 0, 0], ["Ru", "2b", 0, 0, 0.5], ["Ru", "4e", 0, 0, 0.2544]], "relaxed_in": "r²SCAN", "starting_structure": "a calculated one from the Alexandria database"}, "ground_state": {"method": "r²SCAN", "program": "dft", "energy_above_hull_meV_per_atom": 29, "magnetic_order": "none"}, "notes_on_the_results": {"notes": ["The plasma frequency is 4.31 eV in the ab plane and 3.10 along c, with a root mean square of 3.94. On their own k-mesh, these sums have 0.68 states per eV and atom at the Fermi level.", "The resistivity times λ is 11.3 × 10⁻¹⁶ Ω m² in the ab plane and 21.0 along c, with a harmonic mean of 13.4."]}, "run_times": {"this_property": ["r²SCAN single point with band energies, 2 runs (8 atoms, 400 k-points): 12 s (bands at 65 k-points) and 18 s (bands at 161 k-points) on 4 vCPUs (AMD EPYC).", "r²SCAN single point with band energies, 3 runs (8 atoms, 400 k-points): from 11 s (bands at 387 k-points) to 13 s (bands at 320 k-points) on 16 vCPUs (AMD EPYC), summing to 36 s.", "BoltzTraP2, band interpolation and Boltzmann transport, 3 runs (8 atoms, 8 bands): from 5 s (65 irreducible k-points) to 10 s (387 irreducible k-points) on 4 vCPUs (AMD EPYC), summing to 22 s.", "Together these used 13 vCPU-minutes."]}}